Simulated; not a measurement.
{"formula": "Na3PS4", "space_group": "P-42_1c", "property": "Raman spectrum", "method": {"name": "harmonic modes at Γ, from force constants, Born charges and Raman tensors by perturbation theory in r²SCAN, with Placzek's formula for a powder's areas at 532 nm and 300 K, off resonance", "program": "The DFT code, with our own scripts for the modes, their symmetries and their areas", "known_error": "In our tests on 40 insulators, half of 110 measured Raman lines were met within 1.4%, and nine in ten within 7%; the line of largest area was the one that is measured strongest in 8 of 10 crystals (whose spectra we took from memory), and no efficiency was set against a measured one."}, "notes": ["Strongest means of largest area. Widths aren't calculated, and a narrow line may stand taller.", "Only a few kinds of bond are examined in naming a mode's motion, so it may also stretch others.", "Polar modes are given at their transverse frequencies, with only the Raman area that is scattered within about 15 cm⁻¹ of those. Their longitudinal and oblique waves scatter at other frequencies, and are left out of the lines, the total and the shares.", "Stability away from Γ wasn't calculated.", "The remaining notes are on the crystal's structure and ground state.", "The gap in r²SCAN is typically 20 to 30% too narrow, by our tests."], "caution": "Some of these results are doubtful; see the notes after them.", "values": {"lines_allowed_by_symmetry": 28, "strongest_line_cm-1": 412, "strongest_line_percent_of_area": 49, "strongest_line_efficiency_1e-9_per_cm_per_sr": 480, "total_efficiency_1e-9_per_cm_per_sr": 970, "lines": [{"frequency_cm-1": 28, "symmetry": "E", "area_percent_of_strongest": null, "kinetic_energy_and_motion": "Na 66%, S 33%"}, {"frequency_cm-1": 77, "symmetry": "E", "area_percent_of_strongest": 2, "kinetic_energy_and_motion": "Na 74%, S 21%"}, {"frequency_cm-1": 78, "symmetry": "A1", "area_percent_of_strongest": 12, "kinetic_energy_and_motion": "Na 89%"}, {"frequency_cm-1": 94, "symmetry": "B2", "area_percent_of_strongest": "<1", "kinetic_energy_and_motion": "Na 84%"}, {"frequency_cm-1": 98, "symmetry": "E", "area_percent_of_strongest": "<1", "kinetic_energy_and_motion": "S 59%, Na 30%"}, {"frequency_cm-1": 99, "symmetry": "B1", "area_percent_of_strongest": "<1", "kinetic_energy_and_motion": "S 56%, Na 27%, P 17%; shifts PS₄ groups"}, {"frequency_cm-1": 118, "symmetry": "E", "area_percent_of_strongest": "<1", "kinetic_energy_and_motion": "S 63%, Na 34%"}, {"frequency_cm-1": 126, "symmetry": "E", "area_percent_of_strongest": "<1", "kinetic_energy_and_motion": "S 62%, Na 37%; turns PS₄ groups"}, {"frequency_cm-1": 144, "symmetry": "A1", "area_percent_of_strongest": "<1", "kinetic_energy_and_motion": "S 91%; turns PS₄ groups"}, {"frequency_cm-1": 154, "symmetry": "E", "area_percent_of_strongest": 1, "kinetic_energy_and_motion": "Na 85%"}, {"frequency_cm-1": 155, "symmetry": "B1", "area_percent_of_strongest": "<1", "kinetic_energy_and_motion": "Na 90%"}, {"frequency_cm-1": 158, "symmetry": "E", "area_percent_of_strongest": "<1", "kinetic_energy_and_motion": "Na 83%"}, {"frequency_cm-1": 168, "symmetry": "B2", "area_percent_of_strongest": "<1", "kinetic_energy_and_motion": "Na 83%"}, {"frequency_cm-1": 174, "symmetry": "B1", "area_percent_of_strongest": "<1", "kinetic_energy_and_motion": "Na 80%, S 18%"}, {"frequency_cm-1": 199, "symmetry": "E", "area_percent_of_strongest": 1, "kinetic_energy_and_motion": "Na 74%, S 20%"}, {"frequency_cm-1": 201, "symmetry": "E", "area_percent_of_strongest": "<1", "kinetic_energy_and_motion": "Na 75%, S 21%"}, {"frequency_cm-1": 209, "symmetry": "A1", "area_percent_of_strongest": 6, "kinetic_energy_and_motion": "S 99%; bends PS₄ groups"}, {"frequency_cm-1": 228, "symmetry": "B2", "area_percent_of_strongest": "<1", "kinetic_energy_and_motion": "S 98%; bends PS₄ groups"}, {"frequency_cm-1": 228, "symmetry": "B1", "area_percent_of_strongest": 5, "kinetic_energy_and_motion": "S 100%; bends PS₄ groups"}, {"frequency_cm-1": 271, "symmetry": "B1", "area_percent_of_strongest": "<1", "kinetic_energy_and_motion": "S 88%; bends PS₄ groups"}, {"frequency_cm-1": 271, "symmetry": "B2", "area_percent_of_strongest": 26, "kinetic_energy_and_motion": "S 83%, P 15%; bends PS₄ groups"}, {"frequency_cm-1": 283, "symmetry": "E", "area_percent_of_strongest": 34, "kinetic_energy_and_motion": "S 82%; bends PS₄ groups"}, {"frequency_cm-1": 284, "symmetry": "E", "area_percent_of_strongest": 2, "kinetic_energy_and_motion": "S 86%; bends PS₄ groups"}, {"frequency_cm-1": 412, "symmetry": "A1", "area_percent_of_strongest": 100, "kinetic_energy_and_motion": "S 100%; stretches P–S symmetrically"}, {"frequency_cm-1": 526, "symmetry": "B2", "area_percent_of_strongest": 4, "kinetic_energy_and_motion": "P 63%, S 37%; stretches P–S antisymmetrically"}, {"frequency_cm-1": 527, "symmetry": "E", "area_percent_of_strongest": 7, "kinetic_energy_and_motion": "P 63%, S 37%; stretches P–S antisymmetrically"}, {"frequency_cm-1": 559, "symmetry": "B1", "area_percent_of_strongest": "<1", "kinetic_energy_and_motion": "P 65%, S 34%; stretches P–S antisymmetrically"}, {"frequency_cm-1": 560, "symmetry": "E", "area_percent_of_strongest": 1, "kinetic_energy_and_motion": "P 65%, S 33%; stretches P–S antisymmetrically"}], "optical_modes_by_where_symmetry_allows_them": {"Raman": "4A1 + 6B1", "Raman and infrared": "5B2 + 13E", "neither Raman nor infrared": "4A2"}, "mean_electronic_permittivity": 3.86}, "structure": {"cell": {"a": 6.925, "c": 7.114}, "sites": [["Na", "2a", 0, 0, 0], ["Na", "4d", 0, 0.5, 0.0844], ["P", "2b", 0, 0, 0.5], ["S", "8e", 0.151, 0.1914, 0.3349]], "relaxed_in": "r²SCAN", "starting_structure": "a measured one from the Crystallography Open Database"}, "measured": ["The measured highest Raman-active phonon that isn't an LO mode is 570 cm⁻¹, at 100 K, by Raman spectroscopy, on a powder (Famprikis et al., Chemistry of Materials, 2021).", "A measured frequency includes anharmonicity, which a harmonic one leaves out, and a mode that the measurement doesn't see can lie higher."], "ground_state": {"method": "r²SCAN", "program": "dft", "energy_above_hull_meV_per_atom": 0, "magnetic_order": "none"}, "notes_on_the_results": {"notes": ["Its lines under 50 cm⁻¹ aren't counted among the strongest, in the shares or in the efficiencies. They lie close to the laser's own line, and their areas go nearly as the inverse square of an unsure frequency. As calculated, and in percent of the strongest line above 50 cm⁻¹, the area is 10 at 28 cm⁻¹.", "In the vibration at 412 cm⁻¹, with the largest move of an atom taken as 0.1 Å, the first-order changes of length include +0.10 Å for P–S (2.06 Å long) and −0.07 to +0.01 Å for Na–S (2.82 to 2.97 Å long, and changing most at 2.97).", "With a least direct gap of only 2.68 eV in r²SCAN, the Raman strengths are rough, and in our test a gap of 1.2 eV gave ZnO the wrong strongest line. They grow fast as a gap narrows, so any error in the gap shows in them, and a laser of 2.33 eV that is near the real gap, or above it, gives other strengths, by resonance.", "The remaining notes are on the crystal's structure and ground state.", "An estimate puts this formula's other structure higher. It rests on a stored DFT result in the DFT code's r²SCAN+rVV10, shifted by a fit to the scale of the DFT code's r²SCAN. Only the shift depends on a structure that a learned potential relaxed."]}, "run_times": {"this_property": ["r²SCAN DFPT Γ-point phonons, permittivity and Born charges with their ground state (16 atoms, 48 k-points, further k-points of its own for the field's response): 53 s on 16 vCPUs (Intel Xeon).", "r²SCAN DFPT Raman tensors and χ⁽²⁾ with their ground state (16 atoms, 4×4×4 k-mesh, further k-points of its own for the field's response): 45 s on 16 vCPUs (AMD EPYC).", "Together these used 26 vCPU-minutes."]}}